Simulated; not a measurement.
{"formula": "Na2Ba2B10O17(OH)2", "space_group": "C2", "property": "surface energy and band edges", "of": {"face": "(1 0 -1)", "termination": "OH (out of BOH), with O at 0.56 Å, BaBO2 at 1.19 Å, B at 1.82 Å, B (out of BOH) at 2.03 Å and BO2 at 2.23 Å beneath it as cut"}, "method": {"name": "r²SCAN on a slab, with HSE06 for the band edges that are marked so", "program": "dft", "known_error": "In our tests on ten faces, ionisation energies were on average 0.4 eV off in HSE06 and 0.8 in r²SCAN, and up to 1.1 and 1.7 too low (MgO), and seven faces' affinities 0.3 and 0.4 eV off on average, and up to 0.9 and 1.2; the surface energy is untested."}, "notes": ["The band edges are the crystal's own, and leave out the face's states in the gap.", "The cut isn't flat, but goes round some atoms.", "The slab is bare and stoichiometric. A learned potential (PET-OMat) chose its cut and starting positions, from which r²SCAN relaxed it, with its middle held. A reconstruction may have been missed.", "The remaining notes are on the crystal's structure and ground state.", "The gap in r²SCAN is typically 20 to 30% too narrow, by our tests."], "caution": "Some of these results are doubtful; see the notes after them.", "values": {"surface_energy_J_per_m2": 0.83, "ionisation_energy_eV": 6.48, "electron_affinity_eV": 1.01, "ionisation_energy_hse06_eV": 7.33, "electron_affinity_hse06_eV": 0.7, "gap_at_face_eV": 4.29, "filled_surface_states_above_valence_top_eV": 0.7, "empty_surface_states_below_conduction_bottom_eV": 0.48, "tensile_surface_stress_averaged_over_directions_N_per_m": 0.6, "outer_atoms_move_out_from_slab_middle_A": {"H": -0.09, "O": -0.02}}, "structure": {"cell": {"a": 11.452, "b": 6.678, "c": 9.339, "beta": 93.68}, "sites": [["Na", "2a", 0, -0.0026, 0], ["Na", "2a", 0, 0.4821, 0], ["Ba", "4c", 0.1685, 0.1899, 0.3934], ["H", "4c", 0.2119, 0.8559, 0.828], ["B", "4c", 0.0325, 0.5194, 0.6735], ["B", "4c", 0.0521, 0.8854, 0.6365], ["B", "4c", 0.1173, 0.7515, 0.23], ["B", "4c", 0.1637, 0.2086, 0.7245], ["B", "4c", 0.2485, 0.2507, 0.9721], ["O", "2b", 0, 0.9582, 0.5], ["O", "4c", 0.0295, 0.9024, 0.2491], ["O", "4c", 0.066, 0.3236, 0.6517], ["O", "4c", 0.069, 0.5475, 0.2591], ["O", "4c", 0.0942, 0.6741, 0.6232], ["O", "4c", 0.1404, 0.7506, 0.0718], ["O", "4c", 0.1501, 0.2236, 0.8834], ["O", "4c", 0.1588, 0.001, 0.6759], ["O", "4c", 0.2257, 0.7962, 0.3131], ["O", "4c", 0.2285, 0.2788, 0.1146]], "relaxed_in": "r²SCAN", "starting_structure": "a measured one from the Crystallography Open Database", "slab": {"atoms": 175, "thickness_A": 18.7, "surface_cell": {"a": 6.68, "b": 14.3, "gamma": 90.0}}}, "ground_state": {"method": "r²SCAN", "program": "dft", "energy_above_hull_meV_per_atom": 0, "magnetic_order": "none"}, "notes_on_the_results": {"notes": ["Relaxing moves Ba atoms by up to 1.3 Å, so the values are of a face that has rearranged, and may no longer end as it was cut.", "The lowest of the face's empty states lies only 1.49 eV under the vacuum level, and so may reach well outside the face.", "The cut breaks 14.7 Ba–O (2.71 to 3.01 Å), 8.4 Na–O (2.53 to 3.08 Å) and 4.2 B–O (1.47 to 1.50 Å) bonds per nm², besides 2.1 H···O (1.79 Å) hydrogen bonds, for the two new faces together."]}, "run_times": {"this_property": ["The learned potential PET-OMat, first guess at the structure, which DFT may not use (35 atoms): 22 s on 4 vCPUs (AMD EPYC).", "The learned potential PET-OMat, screening and relaxations of candidate slabs, 5 runs: from 4.2 min (at most 128 atoms, 1 face) to 20 min (at most 128 atoms, 11 faces) on 16 vCPUs (AMD EPYC), summing to 41 min.", "r²SCAN single point, 13 runs: from 12 s (35 atoms, 45 k-points) to 4.3 min (105 atoms, 54 k-points, cell with vacuum) on 16 vCPUs (AMD EPYC), summing to 14 min.", "r²SCAN single point, 2 runs (35 atoms): 36 s (36 k-points) and 45 s (42 k-points) on 4 vCPUs (AMD EPYC).", "r²SCAN relaxation in a fixed cell, 5 runs (6 k-points, cell with vacuum): from 47 s (70 atoms, 8 steps) to 2.8 min (175 atoms, 10 steps) on 16 vCPUs (AMD EPYC), summing to 8.0 min.", "r²SCAN single point with band energies, 2 runs (175 atoms, 6 k-points, cell with vacuum): 3.4 min (bands at 17 k-points) and 3.4 min (bands at 14 k-points) on 16 vCPUs (AMD EPYC).", "r²SCAN single point with band energies, 2 runs (35 atoms, bands at 1 k-point): 18 s (18 k-points) and 22 s (24 k-points) on 4 vCPUs (AMD EPYC).", "HSE06 single point, 3 runs: from 18 s (35 atoms, 18 k-points) to 89 s (105 atoms, 4 k-points, cell with vacuum) on 16 vCPUs (AMD EPYC), summing to 2.8 min.", "Together these used 19 vCPU-hours.", "These runs were for 4 cuts of its faces together."]}}